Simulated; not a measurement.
{"series": "Selective deposition: each inhibitor on bare Cu(111)", "what_changes": "the inhibitor", "about": "These values are gathered from the members' own records, and the series may have further members that aren't given here. A pair of members is compared in the methods that have both. The methods disagree on it if two put it in opposite orders, each by more than any stated margin, and it's otherwise too close to tell if one is within that margin. Signs are counted likewise. A percentage is null where the mean size is within the margin. Agreement between methods doesn't show that they're right.", "quantities": [{"quantity": "the whole molecule's adsorption energy, in eV", "methods_and_checks": ["Plane-wave PAW DFT on slabs in the DFT code. Learned potentials proposed the structures, r²SCAN+rVV10 converged them, and any other method is a single point on those. Energies have no zero-point terms. The fastest of the searched reactions is taken for each member, by transition-state theory at 250 °C and 10 Pa, so its sort can change along the series. No rate can exceed the gas's collisions with a site. A star marks what is bound to the surface, and an amorphous face is one small patch, whose sites may not be typical. A product can fall back until its by-product leaves, or until a further step uses it up, which is assumed to take a second. An H atom that splits off an arriving molecule on a metal is assumed not to return. This method's transition states missed our check against measurements: r²SCAN+rVV10 put 18 of 19, mostly of small molecules on silicon and metals, lower against the gas than experiments do, and was off by 0.38 eV on average (76% of their mean size, or 3.7 decades in a rate at 250 °C), and rev-vdW-DF2 by 0.30 eV (59%). A second check judged r²SCAN+rVV10's mean errors by pass marks that we fixed beforehand. Its measurements are mostly of small molecules, and its desorptions mostly of weakly bound ones, near 200 K. The 55 free-energy barriers to desorption from metals were 22% off, mostly too high, which passes, but is no better than guessing one value for all (rev-vdW-DF2 was 30% off, mostly too low, and misses). Without Au and Ag r²SCAN+rVV10's error is 32%, which would miss. The 31 on bare oxides and graphite were 18% off, which passes (rev-vdW-DF2 was 29% off, and misses). The 20 prefactors of desorption were 1.5 decades off, mostly too high, which only just passes, but is no better than guessing one value for all. The 16 free-energy barriers to a first reaction on metals were 26% off, mostly too low, which misses (rev-vdW-DF2 was 26% off, mostly too low, and misses). The 14 free-energy barriers to a layer's decomposition on metals were 51% off, mostly too high, which misses, and is no better than guessing one value for all (rev-vdW-DF2 was 50% off, and misses). The worst was four times too high, in a perfect layer that left its fragments no free site, and 3 more layers gave no value. The 10 chances that a precursor reacts at a collision were 4.2 decades off, too high in 8, which misses, and is no better than guessing one value for all (rev-vdW-DF2 was 4.0 decades off, too high in 8, and misses). About half of those references are our estimates from the dose that saturates a face, whereas the calculation is for its best site. The 12 chances that H₂ or CH₄ reacts at a collision with a metal were 1.6 decades off, too high in 12, which passes (rev-vdW-DF2 was 1.0 decades off, too high in 10, and passes). The 43 full layers' densities were 27% off, which misses. On metals the outcome was right for 42 of 43 molecules that react on heating, and 18 of 27 that leave whole, which misses. Another 5 of its slowest cases hadn't ended. No rate was checked for a precursor of Mo, Ru or Hf, on a native oxide, or for any precursor on a layer. These are calculated steps on ideal slabs, and no forecast of whether or where a film grows, even where the methods agree. A rule that we built on such steps called 22 of 50 published cases of selective deposition rightly (44%), where always saying “no selectivity” gets 25."], "members": [{"member": "APTES [(3-aminopropyl)triethoxysilane]", "note": "Its cell is the wider one.", "r²SCAN+rVV10": -1.88, "rev-vdW-DF2": -1.53, "optB88-vdW": -1.74}, {"member": "AcOH [acetic acid]", "r²SCAN+rVV10": -0.67, "rev-vdW-DF2": -0.47, "optB88-vdW": -0.53}, {"member": "BuCCH [1-hexyne]", "r²SCAN+rVV10": -2.04, "rev-vdW-DF2": -1.55, "optB88-vdW": -1.49}, {"member": "BuCHCH₂ [1-hexene]", "r²SCAN+rVV10": -0.95, "rev-vdW-DF2": -0.65, "optB88-vdW": -0.75}, {"member": "BuCN [pentanenitrile]", "r²SCAN+rVV10": -0.94, "rev-vdW-DF2": -0.71, "optB88-vdW": -0.8}, {"member": "BuNH₂ [butylamine]", "r²SCAN+rVV10": -1.23, "rev-vdW-DF2": -1.0, "optB88-vdW": -1.09}, {"member": "BuPO₃H₂ [butylphosphonic acid]", "note": "Its cell is the wider one.", "r²SCAN+rVV10": -1.35, "rev-vdW-DF2": -1.03, "optB88-vdW": -1.18}, {"member": "BuSH [butanethiol]", "r²SCAN+rVV10": -1.14, "rev-vdW-DF2": -0.9, "optB88-vdW": -1.0}, {"member": "CF₃COOH [trifluoroacetic acid]", "r²SCAN+rVV10": -0.59, "rev-vdW-DF2": -0.4, "optB88-vdW": -0.46}, {"member": "CF₃C₂H₄SH [3,3,3-trifluoropropanethiol]", "r²SCAN+rVV10": -0.97, "rev-vdW-DF2": -0.74, "optB88-vdW": -0.83}, {"member": "C₆H₆ [benzene]", "r²SCAN+rVV10": -0.79, "rev-vdW-DF2": -0.54, "optB88-vdW": -0.63}, {"member": "EtI [iodoethane]", "r²SCAN+rVV10": -0.87, "rev-vdW-DF2": -0.66, "optB88-vdW": -0.7}, {"member": "EtOH [ethanol]", "r²SCAN+rVV10": -0.65, "rev-vdW-DF2": -0.46, "optB88-vdW": -0.53}, {"member": "EtSH [ethanethiol]", "r²SCAN+rVV10": -0.93, "rev-vdW-DF2": -0.74, "optB88-vdW": -0.78}, {"member": "Et₂S [diethyl sulfide]", "r²SCAN+rVV10": -1.26, "rev-vdW-DF2": -0.95, "optB88-vdW": -0.98}, {"member": "Et₂S₂ [diethyl disulfide]", "note": "The bound molecule comes within 2.9 Å of its periodic image, so its energy includes that contact.", "r²SCAN+rVV10": -1.44, "rev-vdW-DF2": -1.13, "optB88-vdW": -1.2}, {"member": "FC₆H₄NH₂ [4-fluoroaniline]", "r²SCAN+rVV10": -1.18, "rev-vdW-DF2": -0.88, "optB88-vdW": -0.99}, {"member": "HBpin [pinacolborane]", "r²SCAN+rVV10": -0.73, "rev-vdW-DF2": -0.47, "optB88-vdW": -0.61}, {"member": "HCOOH [formic acid]", "r²SCAN+rVV10": -0.6, "rev-vdW-DF2": -0.4, "optB88-vdW": -0.45}, {"member": "Hacac [acetylacetone (enol)]", "r²SCAN+rVV10": -0.81, "rev-vdW-DF2": -0.54, "optB88-vdW": -0.69}, {"member": "HexSH [hexanethiol]", "note": "The bound molecule comes within 2.5 Å of its periodic image, so its energy includes that contact.", "r²SCAN+rVV10": -1.39, "rev-vdW-DF2": -1.09, "optB88-vdW": -1.22}, {"member": "Hhfac [hexafluoroacetylacetone (enol)]", "r²SCAN+rVV10": -0.82, "rev-vdW-DF2": -0.12, "optB88-vdW": -0.27}, {"member": "Hthd [2,2,6,6-tetramethyl-3,5-heptanedione (enol)]", "note": "Its cell is the wider one.", "r²SCAN+rVV10": -1.01, "rev-vdW-DF2": -0.69, "optB88-vdW": -0.93}, {"member": "IMe [1,3-dimethylimidazol-2-ylidene]", "r²SCAN+rVV10": -1.77, "rev-vdW-DF2": -1.48, "optB88-vdW": -1.54}, {"member": "IiPr [1,3-diisopropylimidazol-2-ylidene]", "note": "Its cell is the wider one.", "r²SCAN+rVV10": -2.29, "rev-vdW-DF2": -1.95, "optB88-vdW": -2.1}, {"member": "MeSH [methanethiol]", "r²SCAN+rVV10": -0.86, "rev-vdW-DF2": -0.69, "optB88-vdW": -0.71}, {"member": "MeSO₃H [methanesulfonic acid]", "r²SCAN+rVV10": -0.71, "rev-vdW-DF2": -0.5, "optB88-vdW": -0.59}, {"member": "NMe₃ [trimethylamine]", "r²SCAN+rVV10": -1.04, "rev-vdW-DF2": -0.8, "optB88-vdW": -0.89}, {"member": "OctPO₃H₂ [octylphosphonic acid]", "note": "Its cell is the wider one. The bound molecule comes within 2.1 Å of its periodic image, so its energy includes that contact.", "r²SCAN+rVV10": -1.86, "rev-vdW-DF2": -1.43, "optB88-vdW": -1.69}, {"member": "OctSH [1-octanethiol]", "note": "Its cell is the wider one.", "r²SCAN+rVV10": -1.64, "rev-vdW-DF2": -1.28, "optB88-vdW": -1.46}, {"member": "PhCOOH [benzoic acid]", "r²SCAN+rVV10": -1.0, "rev-vdW-DF2": -0.67, "optB88-vdW": -0.82}, {"member": "PhNMe₂ [N,N-dimethylaniline]", "r²SCAN+rVV10": -1.32, "rev-vdW-DF2": -0.96, "optB88-vdW": -1.09}, {"member": "PhPO₃H₂ [phenylphosphonic acid]", "r²SCAN+rVV10": -1.43, "rev-vdW-DF2": -1.06, "optB88-vdW": -1.22}, {"member": "PhSH [benzenethiol]", "r²SCAN+rVV10": -1.17, "rev-vdW-DF2": -0.87, "optB88-vdW": -0.97}, {"member": "Si(nBu)(OH)₃ [butyltrihydroxysilane]", "note": "The bound molecule comes within 2.8 Å of its periodic image, so its energy includes that contact.", "r²SCAN+rVV10": -1.12, "rev-vdW-DF2": -0.82, "optB88-vdW": -0.99}, {"member": "Si(nPr)(OMe)₃ [trimethoxy(propyl)silane]", "note": "Its cell is the wider one.", "r²SCAN+rVV10": -1.28, "rev-vdW-DF2": -0.89, "optB88-vdW": -1.09}, {"member": "Si(nPr)Cl₃ [trichloro(propyl)silane]", "r²SCAN+rVV10": -0.75, "rev-vdW-DF2": -0.57, "optB88-vdW": -0.75}, {"member": "SiH₃(nBu) [butylsilane]", "r²SCAN+rVV10": -0.98, "rev-vdW-DF2": -0.52, "optB88-vdW": -0.47}, {"member": "SiMe(NMe₂)₃ [tris(dimethylamino)(methyl)silane]", "r²SCAN+rVV10": -1.0, "rev-vdW-DF2": -0.6, "optB88-vdW": -0.79}, {"member": "SiMe₂(C₂H₄CF₃)(NMe₂) [(dimethylamino)dimethyl(3,3,3-trifluoropropyl)silane]", "note": "The bound molecule comes within 2.6 Å of its periodic image, so its energy includes that contact.", "r²SCAN+rVV10": -1.13, "rev-vdW-DF2": -0.79, "optB88-vdW": -1.02}, {"member": "SiMe₂(NMe₂)₂ [bis(dimethylamino)dimethylsilane]", "r²SCAN+rVV10": -1.16, "rev-vdW-DF2": -0.77, "optB88-vdW": -0.94}, {"member": "SiMe₂(nBu)(NMe₂) [butyl(dimethylamino)dimethylsilane]", "note": "Its cell is the wider one.", "r²SCAN+rVV10": -1.31, "rev-vdW-DF2": -0.95, "optB88-vdW": -1.15}, {"member": "SiMe₂(nOct)(NMe₂) [(dimethylamino)dimethyl(octyl)silane]", "note": "Its cell is the wider one. The bound molecule comes within 2.6 Å of its periodic image, so its energy includes that contact.", "r²SCAN+rVV10": -1.82, "rev-vdW-DF2": -1.36, "optB88-vdW": -1.68}, {"member": "SiMe₂(tBu)(NMe₂) [(tert-butyl)(dimethylamino)dimethylsilane]", "r²SCAN+rVV10": -0.89, "rev-vdW-DF2": -0.68, "optB88-vdW": -0.87}, {"member": "SiMe₂Cl₂ [dichlorodimethylsilane]", "r²SCAN+rVV10": -0.55, "rev-vdW-DF2": -0.39, "optB88-vdW": -0.52}, {"member": "SiMe₃(NEt₂) [(diethylamino)trimethylsilane]", "r²SCAN+rVV10": -0.9, "rev-vdW-DF2": -0.67, "optB88-vdW": -0.87}, {"member": "SiMe₃(NHSiMe₃) [hexamethyldisilazane]", "note": "The bound molecule comes within 2.8 Å of its periodic image, so its energy includes that contact.", "r²SCAN+rVV10": -0.82, "rev-vdW-DF2": -0.64, "optB88-vdW": -0.86}, {"member": "SiMe₃(NMe₂) [(dimethylamino)trimethylsilane]", "r²SCAN+rVV10": -0.93, "rev-vdW-DF2": -0.66, "optB88-vdW": -0.81}, {"member": "SiMe₃(OMe) [methoxytrimethylsilane]", "r²SCAN+rVV10": -0.69, "rev-vdW-DF2": -0.46, "optB88-vdW": -0.6}, {"member": "SiMe₃Cl [chlorotrimethylsilane]", "r²SCAN+rVV10": -0.57, "rev-vdW-DF2": -0.42, "optB88-vdW": -0.54}, {"member": "SiPh(OMe)₃ [trimethoxy(phenyl)silane]", "note": "Its cell is the wider one.", "r²SCAN+rVV10": -1.53, "rev-vdW-DF2": -0.85, "optB88-vdW": -0.89}, {"member": "acetone", "r²SCAN+rVV10": -0.62, "rev-vdW-DF2": -0.42, "optB88-vdW": -0.5}, {"member": "aniline", "r²SCAN+rVV10": -1.18, "rev-vdW-DF2": -0.86, "optB88-vdW": -0.96}, {"member": "benzaldehyde", "r²SCAN+rVV10": -1.09, "rev-vdW-DF2": -0.46, "optB88-vdW": -0.39}, {"member": "benzotriazole", "r²SCAN+rVV10": -1.11, "rev-vdW-DF2": -0.79, "optB88-vdW": -0.88}, {"member": "ethanedithiol [1,2-ethanedithiol]", "r²SCAN+rVV10": -1.23, "rev-vdW-DF2": -0.94, "optB88-vdW": -0.96}, {"member": "hexyne [3-hexyne]", "r²SCAN+rVV10": -1.9, "rev-vdW-DF2": -1.41, "optB88-vdW": -1.36}, {"member": "iPrOH [isopropanol]", "r²SCAN+rVV10": -0.71, "rev-vdW-DF2": -0.52, "optB88-vdW": -0.6}, {"member": "imidazole", "r²SCAN+rVV10": -1.03, "rev-vdW-DF2": -0.83, "optB88-vdW": -0.88}, {"member": "nPrCOOH [butanoic acid]", "r²SCAN+rVV10": -0.82, "rev-vdW-DF2": -0.58, "optB88-vdW": -0.69}, {"member": "phenol", "r²SCAN+rVV10": -0.96, "rev-vdW-DF2": -0.66, "optB88-vdW": -0.75}, {"member": "pyridine", "r²SCAN+rVV10": -0.98, "rev-vdW-DF2": -0.78, "optB88-vdW": -0.84}, {"member": "pyrrole", "r²SCAN+rVV10": -0.9, "rev-vdW-DF2": -0.64, "optB88-vdW": -0.7}, {"member": "tBuCOOH [pivalic acid]", "r²SCAN+rVV10": -0.83, "rev-vdW-DF2": -0.59, "optB88-vdW": -0.7}, {"member": "thiophene", "r²SCAN+rVV10": -0.84, "rev-vdW-DF2": -0.59, "optB88-vdW": -0.64}, {"member": "toluidine [p-toluidine]", "r²SCAN+rVV10": -1.32, "rev-vdW-DF2": -0.98, "optB88-vdW": -1.1}, {"member": "triazole [1,2,4-triazole]", "r²SCAN+rVV10": -0.95, "rev-vdW-DF2": -0.75, "optB88-vdW": -0.8}], "agreement": {"margin": 0.03, "all methods": {"on_each_member's_sign": {"agree": 67, "disagree": 0}, "on_each_pair's_order": {"agree": 1784, "disagree": 177, "too_close_to_tell": 250}}, "rev-vdW-DF2 against r²SCAN+rVV10": {"on_each_member's_sign": {"agree": 67, "disagree": 0}, "on_each_pair's_order": {"agree": 1890, "disagree": 97, "too_close_to_tell": 224}, "mean_difference": 0.299, "mean_absolute_difference_as_percent_of_the_mean_size": 27.4, "mean_absolute_difference_in_changes_between_members_as_percent_of_their_mean_size": 28.7}, "optB88-vdW against r²SCAN+rVV10": {"on_each_member's_sign": {"agree": 67, "disagree": 0}, "on_each_pair's_order": {"agree": 1855, "disagree": 145, "too_close_to_tell": 211}, "mean_difference": 0.19, "mean_absolute_difference_as_percent_of_the_mean_size": 17.5, "mean_absolute_difference_in_changes_between_members_as_percent_of_their_mean_size": 31.0}}}, {"quantity": "the energy of the fastest reaction's top, from the reactants, in eV", "methods_and_checks": ["Plane-wave PAW DFT on slabs in the DFT code. Learned potentials proposed the structures, r²SCAN+rVV10 converged them, and any other method is a single point on those. Energies have no zero-point terms. The fastest of the searched reactions is taken for each member, by transition-state theory at 250 °C and 10 Pa, so its sort can change along the series. No rate can exceed the gas's collisions with a site. A star marks what is bound to the surface, and an amorphous face is one small patch, whose sites may not be typical. A product can fall back until its by-product leaves, or until a further step uses it up, which is assumed to take a second. An H atom that splits off an arriving molecule on a metal is assumed not to return. This method's transition states missed our check against measurements: r²SCAN+rVV10 put 18 of 19, mostly of small molecules on silicon and metals, lower against the gas than experiments do, and was off by 0.38 eV on average (76% of their mean size, or 3.7 decades in a rate at 250 °C), and rev-vdW-DF2 by 0.30 eV (59%). A second check judged r²SCAN+rVV10's mean errors by pass marks that we fixed beforehand. Its measurements are mostly of small molecules, and its desorptions mostly of weakly bound ones, near 200 K. The 55 free-energy barriers to desorption from metals were 22% off, mostly too high, which passes, but is no better than guessing one value for all (rev-vdW-DF2 was 30% off, mostly too low, and misses). Without Au and Ag r²SCAN+rVV10's error is 32%, which would miss. The 31 on bare oxides and graphite were 18% off, which passes (rev-vdW-DF2 was 29% off, and misses). The 20 prefactors of desorption were 1.5 decades off, mostly too high, which only just passes, but is no better than guessing one value for all. The 16 free-energy barriers to a first reaction on metals were 26% off, mostly too low, which misses (rev-vdW-DF2 was 26% off, mostly too low, and misses). The 14 free-energy barriers to a layer's decomposition on metals were 51% off, mostly too high, which misses, and is no better than guessing one value for all (rev-vdW-DF2 was 50% off, and misses). The worst was four times too high, in a perfect layer that left its fragments no free site, and 3 more layers gave no value. The 10 chances that a precursor reacts at a collision were 4.2 decades off, too high in 8, which misses, and is no better than guessing one value for all (rev-vdW-DF2 was 4.0 decades off, too high in 8, and misses). About half of those references are our estimates from the dose that saturates a face, whereas the calculation is for its best site. The 12 chances that H₂ or CH₄ reacts at a collision with a metal were 1.6 decades off, too high in 12, which passes (rev-vdW-DF2 was 1.0 decades off, too high in 10, and passes). The 43 full layers' densities were 27% off, which misses. On metals the outcome was right for 42 of 43 molecules that react on heating, and 18 of 27 that leave whole, which misses. Another 5 of its slowest cases hadn't ended. No rate was checked for a precursor of Mo, Ru or Hf, on a native oxide, or for any precursor on a layer. These are calculated steps on ideal slabs, and no forecast of whether or where a film grows, even where the methods agree. A rule that we built on such steps called 22 of 50 published cases of selective deposition rightly (44%), where always saying “no selectivity” gets 25."], "members": [{"member": "APTES [(3-aminopropyl)triethoxysilane]", "note": "APTES → C₉H₂₂NO₃Si* + H*, by C–H scission. Another proposed path, which might be lower, came to nothing in DFT. Another reaction is quicker, but mostly turns back (APTES → Si(OEt)₂(C₃H₈N)* + OEt*). Its cell is the wider one.", "r²SCAN+rVV10": -0.47, "rev-vdW-DF2": 0.02, "optB88-vdW": -0.1}, {"member": "AcOH [acetic acid]", "note": "AcOH → OAc* + H*, by O–H scission.", "r²SCAN+rVV10": 0.01, "rev-vdW-DF2": 0.24, "optB88-vdW": 0.2}, {"member": "BuCCH [1-hexyne]", "note": "BuCCH → C₆H₉* + H*, by C–H scission.", "r²SCAN+rVV10": -0.44, "rev-vdW-DF2": 0.03, "optB88-vdW": 0.11}, {"member": "BuCHCH₂ [1-hexene]", "note": "BuCHCH₂ → C₆H₁₁* + H*, by C–H scission.", "r²SCAN+rVV10": -0.05, "rev-vdW-DF2": 0.32, "optB88-vdW": 0.33}, {"member": "BuCN [pentanenitrile]", "note": "BuCN → C₅H₈N* + H*, by C–H scission.", "r²SCAN+rVV10": 0.29, "rev-vdW-DF2": 0.56, "optB88-vdW": 0.52}, {"member": "BuNH₂ [butylamine]", "note": "BuNH₂ → C₄H₁₀N* + H*, by C–H scission.", "r²SCAN+rVV10": 0.08, "rev-vdW-DF2": 0.23, "optB88-vdW": 0.19}, {"member": "BuPO₃H₂ [butylphosphonic acid]", "note": "BuPO₃H₂ → O₂P(OH)Bu* + H*, by O–H scission. Its cell is the wider one.", "r²SCAN+rVV10": -0.72, "rev-vdW-DF2": -0.33, "optB88-vdW": -0.45}, {"member": "BuSH [butanethiol]", "note": "BuSH → SBu* + H*, by S–H scission.", "r²SCAN+rVV10": -0.73, "rev-vdW-DF2": -0.43, "optB88-vdW": -0.44}, {"member": "CF₃COOH [trifluoroacetic acid]", "note": "CF₃COOH → O₂CCF₃* + H*.", "r²SCAN+rVV10": -0.09, "rev-vdW-DF2": 0.13, "optB88-vdW": 0.08}, {"member": "CF₃C₂H₄SH [3,3,3-trifluoropropanethiol]", "note": "CF₃C₂H₄SH → C₃H₄F₃S* + H*, by S–H scission.", "r²SCAN+rVV10": -0.59, "rev-vdW-DF2": -0.3, "optB88-vdW": -0.31}, {"member": "C₆H₆ [benzene]", "note": "C₆H₆ → C₆H₅* + H*, by C–H scission.", "r²SCAN+rVV10": 0.78, "rev-vdW-DF2": 1.12, "optB88-vdW": 1.18}, {"member": "EtI [iodoethane]", "note": "EtI → I* + C₂H₅*.", "r²SCAN+rVV10": -0.61, "rev-vdW-DF2": -0.32, "optB88-vdW": -0.37}, {"member": "EtOH [ethanol]", "note": "EtOH → OEt* + H*, by O–H scission.", "r²SCAN+rVV10": 0.48, "rev-vdW-DF2": 0.71, "optB88-vdW": 0.69}, {"member": "EtSH [ethanethiol]", "note": "EtSH → SEt* + H*, by S–H scission.", "r²SCAN+rVV10": -0.55, "rev-vdW-DF2": -0.29, "optB88-vdW": -0.25}, {"member": "Et₂S [diethyl sulfide]", "note": "Et₂S → C₄H₉S* + H*, by C–H scission.", "r²SCAN+rVV10": 0.12, "rev-vdW-DF2": 0.48, "optB88-vdW": 0.55}, {"member": "Et₂S₂ [diethyl disulfide]", "note": "Et₂S₂ → C₂H₅S* + C₂H₅S*. The bound molecule comes within 2.9 Å of its periodic image, so its energy includes that contact.", "r²SCAN+rVV10": -1.31, "rev-vdW-DF2": -0.97, "optB88-vdW": -1.01}, {"member": "FC₆H₄NH₂ [4-fluoroaniline]", "note": "FC₆H₄NH₂ → C₆H₅FN* + H*, by N–H scission.", "r²SCAN+rVV10": 0.3, "rev-vdW-DF2": 0.72, "optB88-vdW": 0.73}, {"member": "HBpin [pinacolborane]", "note": "HBpin → B(pin)* + H*.", "r²SCAN+rVV10": -0.37, "rev-vdW-DF2": 0.04, "optB88-vdW": 0.03}, {"member": "HCOOH [formic acid]", "note": "HCOOH → O₂CH* + H*, by O–H scission.", "r²SCAN+rVV10": 0.0, "rev-vdW-DF2": 0.23, "optB88-vdW": 0.2}, {"member": "Hacac [acetylacetone (enol)]", "note": "Hacac → acac* + H*, by O–H scission.", "r²SCAN+rVV10": 0.19, "rev-vdW-DF2": 0.54, "optB88-vdW": 0.42}, {"member": "HexSH [hexanethiol]", "note": "HexSH → C₆H₁₃S* + H*, by S–H scission. The bound molecule comes within 2.5 Å of its periodic image, so its energy includes that contact.", "r²SCAN+rVV10": -0.98, "rev-vdW-DF2": -0.62, "optB88-vdW": -0.68}, {"member": "Hhfac [hexafluoroacetylacetone (enol)]", "note": "Hhfac → hfac* + H*, by O–H scission.", "r²SCAN+rVV10": 0.01, "rev-vdW-DF2": 0.4, "optB88-vdW": 0.21}, {"member": "Hthd [2,2,6,6-tetramethyl-3,5-heptanedione (enol)]", "note": "Hthd → thd* + H*, by O–H scission. Its cell is the wider one.", "r²SCAN+rVV10": 0.03, "rev-vdW-DF2": 0.45, "optB88-vdW": 0.24}, {"member": "IMe [1,3-dimethylimidazol-2-ylidene]", "note": "IMe → C₅H₇N₂* + H*, by C–H scission.", "r²SCAN+rVV10": -0.68, "rev-vdW-DF2": -0.31, "optB88-vdW": -0.27}, {"member": "IiPr [1,3-diisopropylimidazol-2-ylidene]", "note": "IiPr → C₉H₁₅N₂* + H*, by C–H scission. Its cell is the wider one.", "r²SCAN+rVV10": -0.93, "rev-vdW-DF2": -0.49, "optB88-vdW": -0.54}, {"member": "MeSH [methanethiol]", "note": "MeSH → SMe* + H*, by S–H scission.", "r²SCAN+rVV10": -0.46, "rev-vdW-DF2": -0.21, "optB88-vdW": -0.16}, {"member": "MeSO₃H [methanesulfonic acid]", "note": "MeSO₃H → O₃SMe* + H*, by O–H scission.", "r²SCAN+rVV10": -0.37, "rev-vdW-DF2": -0.05, "optB88-vdW": -0.1}, {"member": "NMe₃ [trimethylamine]", "note": "NMe₃ → C₃H₈N* + H*, by C–H scission.", "r²SCAN+rVV10": 0.15, "rev-vdW-DF2": 0.31, "optB88-vdW": 0.29}, {"member": "OctPO₃H₂ [octylphosphonic acid]", "note": "OctPO₃H₂ → C₈H₁₈O₃P* + H*, by O–H scission. Its cell is the wider one. The bound molecule comes within 2.1 Å of its periodic image, so its energy includes that contact.", "r²SCAN+rVV10": -1.22, "rev-vdW-DF2": -0.69, "optB88-vdW": -0.9}, {"member": "OctSH [1-octanethiol]", "note": "OctSH → C₈H₁₇S* + H*, by S–H scission. Its cell is the wider one.", "r²SCAN+rVV10": -1.15, "rev-vdW-DF2": -0.74, "optB88-vdW": -0.83}, {"member": "PhCOOH [benzoic acid]", "note": "PhCOOH → C₇H₅O₂* + H*, by O–H scission.", "r²SCAN+rVV10": -0.26, "rev-vdW-DF2": 0.13, "optB88-vdW": 0.02}, {"member": "PhNMe₂ [N,N-dimethylaniline]", "note": "PhNMe₂ → C₈H₁₀N* + H*, by C–H scission.", "r²SCAN+rVV10": -0.15, "rev-vdW-DF2": 0.16, "optB88-vdW": 0.08}, {"member": "PhPO₃H₂ [phenylphosphonic acid]", "note": "PhPO₃H₂ → C₆H₆O₃P* + H*, by O–H scission.", "r²SCAN+rVV10": -0.93, "rev-vdW-DF2": -0.49, "optB88-vdW": -0.62}, {"member": "PhSH [benzenethiol]", "note": "PhSH → SPh* + H*, by S–H scission.", "r²SCAN+rVV10": -0.84, "rev-vdW-DF2": -0.39, "optB88-vdW": -0.35}, {"member": "Si(nBu)(OH)₃ [butyltrihydroxysilane]", "note": "Si(nBu)(OH)₃ → C₄H₁₁O₃Si* + H*, by O–H scission. The bound molecule comes within 2.8 Å of its periodic image, so its energy includes that contact.", "r²SCAN+rVV10": -0.21, "rev-vdW-DF2": 0.16, "optB88-vdW": 0.03}, {"member": "Si(nPr)(OMe)₃ [trimethoxy(propyl)silane]", "note": "Si(nPr)(OMe)₃ → C₆H₁₅O₃Si* + H*, by C–H scission. Its cell is the wider one.", "r²SCAN+rVV10": 0.07, "rev-vdW-DF2": 0.55, "optB88-vdW": 0.47}, {"member": "Si(nPr)Cl₃ [trichloro(propyl)silane]", "note": "Si(nPr)Cl₃ → Si(nPr)Cl₂* + Cl*.", "r²SCAN+rVV10": 0.11, "rev-vdW-DF2": 0.33, "optB88-vdW": 0.23}, {"member": "SiH₃(nBu) [butylsilane]", "note": "SiH₃(nBu) → SiH₂(nBu)* + H*. A path with no barrier was found."}, {"member": "SiMe(NMe₂)₃ [tris(dimethylamino)(methyl)silane]", "note": "SiMe(NMe₂)₃ → C₇H₂₀N₃Si* + H*, by C–H scission.", "r²SCAN+rVV10": -0.1, "rev-vdW-DF2": 0.14, "optB88-vdW": 0.01}, {"member": "SiMe₂(C₂H₄CF₃)(NMe₂) [(dimethylamino)dimethyl(3,3,3-trifluoropropyl)silane]", "note": "SiMe₂(C₂H₄CF₃)(NMe₂) → C₇H₁₅F₃NSi* + H*, by C–H scission. The bound molecule comes within 2.6 Å of its periodic image, so its energy includes that contact.", "r²SCAN+rVV10": -0.12, "rev-vdW-DF2": 0.1, "optB88-vdW": -0.06}, {"member": "SiMe₂(NMe₂)₂ [bis(dimethylamino)dimethylsilane]", "note": "SiMe₂(NMe₂)₂ → C₆H₁₇N₂Si* + H*, by C–H scission.", "r²SCAN+rVV10": -0.06, "rev-vdW-DF2": 0.15, "optB88-vdW": 0.04}, {"member": "SiMe₂(nBu)(NMe₂) [butyl(dimethylamino)dimethylsilane]", "note": "SiMe₂(nBu)(NMe₂) → C₈H₂₀NSi* + H*, by C–H scission. Another proposed path, which might be lower, came to nothing in DFT. Its cell is the wider one.", "r²SCAN+rVV10": -0.14, "rev-vdW-DF2": 0.33, "optB88-vdW": 0.25}, {"member": "SiMe₂(nOct)(NMe₂) [(dimethylamino)dimethyl(octyl)silane]", "note": "SiMe₂(nOct)(NMe₂) → C₁₂H₂₈NSi* + H*, by C–H scission. Its cell is the wider one. The bound molecule comes within 2.6 Å of its periodic image, so its energy includes that contact.", "r²SCAN+rVV10": -0.64, "rev-vdW-DF2": -0.09, "optB88-vdW": -0.28}, {"member": "SiMe₂(tBu)(NMe₂) [(tert-butyl)(dimethylamino)dimethylsilane]", "note": "SiMe₂(tBu)(NMe₂) → C₈H₂₀NSi* + H*, by C–H scission.", "r²SCAN+rVV10": 0.02, "rev-vdW-DF2": 0.24, "optB88-vdW": 0.12}, {"member": "SiMe₂Cl₂ [dichlorodimethylsilane]", "note": "SiMe₂Cl₂ → SiC₂H₆Cl* + Cl*.", "r²SCAN+rVV10": 0.34, "rev-vdW-DF2": 0.51, "optB88-vdW": 0.44}, {"member": "SiMe₃(NEt₂) [(diethylamino)trimethylsilane]", "note": "SiMe₃(NEt₂) → C₇H₁₈NSi* + H*, by C–H scission.", "r²SCAN+rVV10": -0.23, "rev-vdW-DF2": -0.01, "optB88-vdW": -0.13}, {"member": "SiMe₃(NHSiMe₃) [hexamethyldisilazane]", "note": "SiMe₃(NHSiMe₃) → C₆H₁₈NSi₂* + H*, by C–H scission. The bound molecule comes within 2.8 Å of its periodic image, so its energy includes that contact.", "r²SCAN+rVV10": 0.46, "rev-vdW-DF2": 0.75, "optB88-vdW": 0.63}, {"member": "SiMe₃(NMe₂) [(dimethylamino)trimethylsilane]", "note": "SiMe₃(NMe₂) → C₅H₁₄NSi* + H*, by C–H scission.", "r²SCAN+rVV10": 0.03, "rev-vdW-DF2": 0.21, "optB88-vdW": 0.13}, {"member": "SiMe₃(OMe) [methoxytrimethylsilane]", "note": "SiMe₃(OMe) → C₄H₁₁OSi* + H*, by C–H scission.", "r²SCAN+rVV10": 0.53, "rev-vdW-DF2": 0.85, "optB88-vdW": 0.81}, {"member": "SiMe₃Cl [chlorotrimethylsilane]", "note": "SiMe₃Cl → SiMe₃* + Cl*.", "r²SCAN+rVV10": 0.39, "rev-vdW-DF2": 0.59, "optB88-vdW": 0.53}, {"member": "SiPh(OMe)₃ [trimethoxy(phenyl)silane]", "note": "SiPh(OMe)₃ → C₉H₁₃O₃Si* + H*, by C–H scission. Another reaction is quicker, but mostly turns back (SiPh(OMe)₃ → SiPh(OMe)₂* + OMe*). Its cell is the wider one.", "r²SCAN+rVV10": 0.04, "rev-vdW-DF2": 0.56, "optB88-vdW": 0.44}, {"member": "acetone", "note": "acetone → C₃H₅O* + H*, by C–H scission.", "r²SCAN+rVV10": 0.29, "rev-vdW-DF2": 0.59, "optB88-vdW": 0.57}, {"member": "aniline", "note": "aniline → NHPh* + H*, by N–H scission.", "r²SCAN+rVV10": 0.07, "rev-vdW-DF2": 0.54, "optB88-vdW": 0.6}, {"member": "benzaldehyde", "note": "benzaldehyde → C₇H₅O* + H*, by C–H scission.", "r²SCAN+rVV10": -0.02, "rev-vdW-DF2": 0.36, "optB88-vdW": 0.34}, {"member": "benzotriazole", "note": "benzotriazole → C₆H₄N₃* + H*, by N–H scission.", "r²SCAN+rVV10": -0.33, "rev-vdW-DF2": 0.03, "optB88-vdW": -0.03}, {"member": "ethanedithiol [1,2-ethanedithiol]", "note": "ethanedithiol → C₂H₅S₂* + H*, by S–H scission.", "r²SCAN+rVV10": -0.89, "rev-vdW-DF2": -0.57, "optB88-vdW": -0.54}, {"member": "hexyne [3-hexyne]", "note": "hexyne → C₆H₉* + H*, by C–H scission.", "r²SCAN+rVV10": -0.71, "rev-vdW-DF2": -0.2, "optB88-vdW": -0.06}, {"member": "iPrOH [isopropanol]", "note": "iPrOH → OiPr* + H*, by O–H scission.", "r²SCAN+rVV10": 0.34, "rev-vdW-DF2": 0.59, "optB88-vdW": 0.55}, {"member": "imidazole", "note": "imidazole → C₃H₃N₂* + H*, by C–H scission.", "r²SCAN+rVV10": 0.05, "rev-vdW-DF2": 0.36, "optB88-vdW": 0.42}, {"member": "nPrCOOH [butanoic acid]", "note": "nPrCOOH → C₄H₇O₂* + H*, by O–H scission.", "r²SCAN+rVV10": -0.15, "rev-vdW-DF2": 0.14, "optB88-vdW": 0.06}, {"member": "phenol", "note": "phenol → OPh* + H*, by O–H scission.", "r²SCAN+rVV10": -0.21, "rev-vdW-DF2": 0.23, "optB88-vdW": 0.27}, {"member": "pyridine", "note": "pyridine → C₅H₄N* + H*, by C–H scission.", "r²SCAN+rVV10": 0.09, "rev-vdW-DF2": 0.39, "optB88-vdW": 0.43}, {"member": "pyrrole", "note": "pyrrole → NC₄H₄* + H*, by N–H scission.", "r²SCAN+rVV10": 0.24, "rev-vdW-DF2": 0.59, "optB88-vdW": 0.64}, {"member": "tBuCOOH [pivalic acid]", "note": "tBuCOOH → O₂CtBu* + H*, by O–H scission.", "r²SCAN+rVV10": -0.18, "rev-vdW-DF2": 0.13, "optB88-vdW": 0.05}, {"member": "thiophene", "note": "thiophene → C₄H₃S* + H*, by C–H scission. Another reaction is quicker, but mostly turns back (thiophene → C₄H₄S*, with its ring open).", "r²SCAN+rVV10": 0.41, "rev-vdW-DF2": 0.76, "optB88-vdW": 0.84}, {"member": "toluidine [p-toluidine]", "note": "toluidine → C₇H₈N* + H*, by C–H scission.", "r²SCAN+rVV10": -0.01, "rev-vdW-DF2": 0.44, "optB88-vdW": 0.48}, {"member": "triazole [1,2,4-triazole]", "note": "triazole → C₂H₂N₃* + H*, by N–H scission.", "r²SCAN+rVV10": 0.03, "rev-vdW-DF2": 0.28, "optB88-vdW": 0.28}], "agreement": {"margin": 0.03, "all methods": {"on_each_member's_sign": {"agree": 40, "disagree": 14, "too_close_to_tell": 12}, "on_each_pair's_order": {"agree": 1818, "disagree": 146, "too_close_to_tell": 181}}, "rev-vdW-DF2 against r²SCAN+rVV10": {"on_each_member's_sign": {"agree": 40, "disagree": 13, "too_close_to_tell": 13}, "on_each_pair's_order": {"agree": 1881, "disagree": 80, "too_close_to_tell": 184}, "mean_difference": 0.336, "mean_absolute_difference_as_percent_of_the_mean_size": 93.0, "mean_absolute_difference_in_changes_between_members_as_percent_of_their_mean_size": 22.5}, "optB88-vdW against r²SCAN+rVV10": {"on_each_member's_sign": {"agree": 43, "disagree": 9, "too_close_to_tell": 14}, "on_each_pair's_order": {"agree": 1857, "disagree": 121, "too_close_to_tell": 167}, "mean_difference": 0.291, "mean_absolute_difference_as_percent_of_the_mean_size": 80.5, "mean_absolute_difference_in_changes_between_members_as_percent_of_their_mean_size": 27.9}}}, {"quantity": "the fastest reaction's barrier from the bound molecule, in eV", "methods_and_checks": ["Plane-wave PAW DFT on slabs in the DFT code. Learned potentials proposed the structures, r²SCAN+rVV10 converged them, and any other method is a single point on those. Energies have no zero-point terms. The fastest of the searched reactions is taken for each member, by transition-state theory at 250 °C and 10 Pa, so its sort can change along the series. No rate can exceed the gas's collisions with a site. A star marks what is bound to the surface, and an amorphous face is one small patch, whose sites may not be typical. A product can fall back until its by-product leaves, or until a further step uses it up, which is assumed to take a second. An H atom that splits off an arriving molecule on a metal is assumed not to return. This method's transition states missed our check against measurements: r²SCAN+rVV10 put 18 of 19, mostly of small molecules on silicon and metals, lower against the gas than experiments do, and was off by 0.38 eV on average (76% of their mean size, or 3.7 decades in a rate at 250 °C), and rev-vdW-DF2 by 0.30 eV (59%). A second check judged r²SCAN+rVV10's mean errors by pass marks that we fixed beforehand. Its measurements are mostly of small molecules, and its desorptions mostly of weakly bound ones, near 200 K. The 55 free-energy barriers to desorption from metals were 22% off, mostly too high, which passes, but is no better than guessing one value for all (rev-vdW-DF2 was 30% off, mostly too low, and misses). Without Au and Ag r²SCAN+rVV10's error is 32%, which would miss. The 31 on bare oxides and graphite were 18% off, which passes (rev-vdW-DF2 was 29% off, and misses). The 20 prefactors of desorption were 1.5 decades off, mostly too high, which only just passes, but is no better than guessing one value for all. The 16 free-energy barriers to a first reaction on metals were 26% off, mostly too low, which misses (rev-vdW-DF2 was 26% off, mostly too low, and misses). The 14 free-energy barriers to a layer's decomposition on metals were 51% off, mostly too high, which misses, and is no better than guessing one value for all (rev-vdW-DF2 was 50% off, and misses). The worst was four times too high, in a perfect layer that left its fragments no free site, and 3 more layers gave no value. The 10 chances that a precursor reacts at a collision were 4.2 decades off, too high in 8, which misses, and is no better than guessing one value for all (rev-vdW-DF2 was 4.0 decades off, too high in 8, and misses). About half of those references are our estimates from the dose that saturates a face, whereas the calculation is for its best site. The 12 chances that H₂ or CH₄ reacts at a collision with a metal were 1.6 decades off, too high in 12, which passes (rev-vdW-DF2 was 1.0 decades off, too high in 10, and passes). The 43 full layers' densities were 27% off, which misses. On metals the outcome was right for 42 of 43 molecules that react on heating, and 18 of 27 that leave whole, which misses. Another 5 of its slowest cases hadn't ended. No rate was checked for a precursor of Mo, Ru or Hf, on a native oxide, or for any precursor on a layer. These are calculated steps on ideal slabs, and no forecast of whether or where a film grows, even where the methods agree. A rule that we built on such steps called 22 of 50 published cases of selective deposition rightly (44%), where always saying “no selectivity” gets 25."], "members": [{"member": "APTES [(3-aminopropyl)triethoxysilane]", "note": "APTES → C₉H₂₂NO₃Si* + H*, by C–H scission. Another proposed path, which might be lower, came to nothing in DFT. Another reaction is quicker, but mostly turns back (APTES → Si(OEt)₂(C₃H₈N)* + OEt*). Its cell is the wider one.", "r²SCAN+rVV10": 1.41, "rev-vdW-DF2": 1.55, "optB88-vdW": 1.64}, {"member": "AcOH [acetic acid]", "note": "AcOH → OAc* + H*, by O–H scission.", "r²SCAN+rVV10": 0.68, "rev-vdW-DF2": 0.71, "optB88-vdW": 0.72}, {"member": "BuCCH [1-hexyne]", "note": "BuCCH → C₆H₉* + H*, by C–H scission.", "r²SCAN+rVV10": 1.6, "rev-vdW-DF2": 1.58, "optB88-vdW": 1.6}, {"member": "BuCHCH₂ [1-hexene]", "note": "BuCHCH₂ → C₆H₁₁* + H*, by C–H scission.", "r²SCAN+rVV10": 0.9, "rev-vdW-DF2": 0.97, "optB88-vdW": 1.08}, {"member": "BuCN [pentanenitrile]", "note": "BuCN → C₅H₈N* + H*, by C–H scission.", "r²SCAN+rVV10": 1.23, "rev-vdW-DF2": 1.27, "optB88-vdW": 1.33}, {"member": "BuNH₂ [butylamine]", "note": "BuNH₂ → C₄H₁₀N* + H*, by C–H scission.", "r²SCAN+rVV10": 1.31, "rev-vdW-DF2": 1.23, "optB88-vdW": 1.29}, {"member": "BuPO₃H₂ [butylphosphonic acid]", "note": "BuPO₃H₂ → O₂P(OH)Bu* + H*, by O–H scission. Its cell is the wider one.", "r²SCAN+rVV10": 0.63, "rev-vdW-DF2": 0.7, "optB88-vdW": 0.73}, {"member": "BuSH [butanethiol]", "note": "BuSH → SBu* + H*, by S–H scission.", "r²SCAN+rVV10": 0.41, "rev-vdW-DF2": 0.47, "optB88-vdW": 0.56}, {"member": "CF₃COOH [trifluoroacetic acid]", "note": "CF₃COOH → O₂CCF₃* + H*.", "r²SCAN+rVV10": 0.5, "rev-vdW-DF2": 0.53, "optB88-vdW": 0.54}, {"member": "CF₃C₂H₄SH [3,3,3-trifluoropropanethiol]", "note": "CF₃C₂H₄SH → C₃H₄F₃S* + H*, by S–H scission.", "r²SCAN+rVV10": 0.39, "rev-vdW-DF2": 0.44, "optB88-vdW": 0.52}, {"member": "C₆H₆ [benzene]", "note": "C₆H₆ → C₆H₅* + H*, by C–H scission.", "r²SCAN+rVV10": 1.57, "rev-vdW-DF2": 1.66, "optB88-vdW": 1.81}, {"member": "EtI [iodoethane]", "note": "EtI → I* + C₂H₅*.", "r²SCAN+rVV10": 0.26, "rev-vdW-DF2": 0.34, "optB88-vdW": 0.33}, {"member": "EtOH [ethanol]", "note": "EtOH → OEt* + H*, by O–H scission.", "r²SCAN+rVV10": 1.13, "rev-vdW-DF2": 1.17, "optB88-vdW": 1.22}, {"member": "EtSH [ethanethiol]", "note": "EtSH → SEt* + H*, by S–H scission.", "r²SCAN+rVV10": 0.38, "rev-vdW-DF2": 0.45, "optB88-vdW": 0.53}, {"member": "Et₂S [diethyl sulfide]", "note": "Et₂S → C₄H₉S* + H*, by C–H scission.", "r²SCAN+rVV10": 1.38, "rev-vdW-DF2": 1.44, "optB88-vdW": 1.53}, {"member": "Et₂S₂ [diethyl disulfide]", "note": "Et₂S₂ → C₂H₅S* + C₂H₅S*. The bound molecule comes within 2.9 Å of its periodic image, so its energy includes that contact.", "r²SCAN+rVV10": 0.13, "rev-vdW-DF2": 0.16, "optB88-vdW": 0.19}, {"member": "FC₆H₄NH₂ [4-fluoroaniline]", "note": "FC₆H₄NH₂ → C₆H₅FN* + H*, by N–H scission.", "r²SCAN+rVV10": 1.48, "rev-vdW-DF2": 1.6, "optB88-vdW": 1.72}, {"member": "HBpin [pinacolborane]", "note": "HBpin → B(pin)* + H*.", "r²SCAN+rVV10": 0.36, "rev-vdW-DF2": 0.51, "optB88-vdW": 0.64}, {"member": "HCOOH [formic acid]", "note": "HCOOH → O₂CH* + H*, by O–H scission.", "r²SCAN+rVV10": 0.6, "rev-vdW-DF2": 0.63, "optB88-vdW": 0.65}, {"member": "Hacac [acetylacetone (enol)]", "note": "Hacac → acac* + H*, by O–H scission.", "r²SCAN+rVV10": 1.0, "rev-vdW-DF2": 1.08, "optB88-vdW": 1.11}, {"member": "HexSH [hexanethiol]", "note": "HexSH → C₆H₁₃S* + H*, by S–H scission. The bound molecule comes within 2.5 Å of its periodic image, so its energy includes that contact.", "r²SCAN+rVV10": 0.41, "rev-vdW-DF2": 0.47, "optB88-vdW": 0.54}, {"member": "Hhfac [hexafluoroacetylacetone (enol)]", "note": "Hhfac → hfac* + H*, by O–H scission.", "r²SCAN+rVV10": 0.84, "rev-vdW-DF2": 0.52, "optB88-vdW": 0.48}, {"member": "Hthd [2,2,6,6-tetramethyl-3,5-heptanedione (enol)]", "note": "Hthd → thd* + H*, by O–H scission. Its cell is the wider one.", "r²SCAN+rVV10": 1.04, "rev-vdW-DF2": 1.14, "optB88-vdW": 1.18}, {"member": "IMe [1,3-dimethylimidazol-2-ylidene]", "note": "IMe → C₅H₇N₂* + H*, by C–H scission.", "r²SCAN+rVV10": 1.09, "rev-vdW-DF2": 1.17, "optB88-vdW": 1.27}, {"member": "IiPr [1,3-diisopropylimidazol-2-ylidene]", "note": "IiPr → C₉H₁₅N₂* + H*, by C–H scission. Its cell is the wider one.", "r²SCAN+rVV10": 1.36, "rev-vdW-DF2": 1.45, "optB88-vdW": 1.57}, {"member": "MeSH [methanethiol]", "note": "MeSH → SMe* + H*, by S–H scission.", "r²SCAN+rVV10": 0.41, "rev-vdW-DF2": 0.47, "optB88-vdW": 0.55}, {"member": "MeSO₃H [methanesulfonic acid]", "note": "MeSO₃H → O₃SMe* + H*, by O–H scission.", "r²SCAN+rVV10": 0.35, "rev-vdW-DF2": 0.45, "optB88-vdW": 0.48}, {"member": "NMe₃ [trimethylamine]", "note": "NMe₃ → C₃H₈N* + H*, by C–H scission.", "r²SCAN+rVV10": 1.19, "rev-vdW-DF2": 1.11, "optB88-vdW": 1.18}, {"member": "OctPO₃H₂ [octylphosphonic acid]", "note": "OctPO₃H₂ → C₈H₁₈O₃P* + H*, by O–H scission. Its cell is the wider one. The bound molecule comes within 2.1 Å of its periodic image, so its energy includes that contact.", "r²SCAN+rVV10": 0.64, "rev-vdW-DF2": 0.74, "optB88-vdW": 0.79}, {"member": "OctSH [1-octanethiol]", "note": "OctSH → C₈H₁₇S* + H*, by S–H scission. Its cell is the wider one.", "r²SCAN+rVV10": 0.49, "rev-vdW-DF2": 0.55, "optB88-vdW": 0.63}, {"member": "PhCOOH [benzoic acid]", "note": "PhCOOH → C₇H₅O₂* + H*, by O–H scission.", "r²SCAN+rVV10": 0.74, "rev-vdW-DF2": 0.8, "optB88-vdW": 0.85}, {"member": "PhNMe₂ [N,N-dimethylaniline]", "note": "PhNMe₂ → C₈H₁₀N* + H*, by C–H scission.", "r²SCAN+rVV10": 1.17, "rev-vdW-DF2": 1.12, "optB88-vdW": 1.17}, {"member": "PhPO₃H₂ [phenylphosphonic acid]", "note": "PhPO₃H₂ → C₆H₆O₃P* + H*, by O–H scission.", "r²SCAN+rVV10": 0.5, "rev-vdW-DF2": 0.57, "optB88-vdW": 0.6}, {"member": "PhSH [benzenethiol]", "note": "PhSH → SPh* + H*, by S–H scission.", "r²SCAN+rVV10": 0.33, "rev-vdW-DF2": 0.49, "optB88-vdW": 0.62}, {"member": "Si(nBu)(OH)₃ [butyltrihydroxysilane]", "note": "Si(nBu)(OH)₃ → C₄H₁₁O₃Si* + H*, by O–H scission. The bound molecule comes within 2.8 Å of its periodic image, so its energy includes that contact.", "r²SCAN+rVV10": 0.91, "rev-vdW-DF2": 0.98, "optB88-vdW": 1.03}, {"member": "Si(nPr)(OMe)₃ [trimethoxy(propyl)silane]", "note": "Si(nPr)(OMe)₃ → C₆H₁₅O₃Si* + H*, by C–H scission. Its cell is the wider one.", "r²SCAN+rVV10": 1.35, "rev-vdW-DF2": 1.44, "optB88-vdW": 1.56}, {"member": "Si(nPr)Cl₃ [trichloro(propyl)silane]", "note": "Si(nPr)Cl₃ → Si(nPr)Cl₂* + Cl*.", "r²SCAN+rVV10": 0.87, "rev-vdW-DF2": 0.9, "optB88-vdW": 0.97}, {"member": "SiMe(NMe₂)₃ [tris(dimethylamino)(methyl)silane]", "note": "SiMe(NMe₂)₃ → C₇H₂₀N₃Si* + H*, by C–H scission.", "r²SCAN+rVV10": 0.91, "rev-vdW-DF2": 0.74, "optB88-vdW": 0.79}, {"member": "SiMe₂(C₂H₄CF₃)(NMe₂) [(dimethylamino)dimethyl(3,3,3-trifluoropropyl)silane]", "note": "SiMe₂(C₂H₄CF₃)(NMe₂) → C₇H₁₅F₃NSi* + H*, by C–H scission. The bound molecule comes within 2.6 Å of its periodic image, so its energy includes that contact.", "r²SCAN+rVV10": 1.01, "rev-vdW-DF2": 0.89, "optB88-vdW": 0.96}, {"member": "SiMe₂(NMe₂)₂ [bis(dimethylamino)dimethylsilane]", "note": "SiMe₂(NMe₂)₂ → C₆H₁₇N₂Si* + H*, by C–H scission.", "r²SCAN+rVV10": 1.09, "rev-vdW-DF2": 0.92, "optB88-vdW": 0.98}, {"member": "SiMe₂(nBu)(NMe₂) [butyl(dimethylamino)dimethylsilane]", "note": "SiMe₂(nBu)(NMe₂) → C₈H₂₀NSi* + H*, by C–H scission. Another proposed path, which might be lower, came to nothing in DFT. Its cell is the wider one.", "r²SCAN+rVV10": 1.17, "rev-vdW-DF2": 1.28, "optB88-vdW": 1.39}, {"member": "SiMe₂(nOct)(NMe₂) [(dimethylamino)dimethyl(octyl)silane]", "note": "SiMe₂(nOct)(NMe₂) → C₁₂H₂₈NSi* + H*, by C–H scission. Its cell is the wider one. The bound molecule comes within 2.6 Å of its periodic image, so its energy includes that contact.", "r²SCAN+rVV10": 1.18, "rev-vdW-DF2": 1.28, "optB88-vdW": 1.39}, {"member": "SiMe₂(tBu)(NMe₂) [(tert-butyl)(dimethylamino)dimethylsilane]", "note": "SiMe₂(tBu)(NMe₂) → C₈H₂₀NSi* + H*, by C–H scission.", "r²SCAN+rVV10": 0.91, "rev-vdW-DF2": 0.92, "optB88-vdW": 0.99}, {"member": "SiMe₂Cl₂ [dichlorodimethylsilane]", "note": "SiMe₂Cl₂ → SiC₂H₆Cl* + Cl*.", "r²SCAN+rVV10": 0.88, "rev-vdW-DF2": 0.9, "optB88-vdW": 0.95}, {"member": "SiMe₃(NEt₂) [(diethylamino)trimethylsilane]", "note": "SiMe₃(NEt₂) → C₇H₁₈NSi* + H*, by C–H scission.", "r²SCAN+rVV10": 0.67, "rev-vdW-DF2": 0.66, "optB88-vdW": 0.74}, {"member": "SiMe₃(NHSiMe₃) [hexamethyldisilazane]", "note": "SiMe₃(NHSiMe₃) → C₆H₁₈NSi₂* + H*, by C–H scission. The bound molecule comes within 2.8 Å of its periodic image, so its energy includes that contact.", "r²SCAN+rVV10": 1.28, "rev-vdW-DF2": 1.38, "optB88-vdW": 1.48}, {"member": "SiMe₃(NMe₂) [(dimethylamino)trimethylsilane]", "note": "SiMe₃(NMe₂) → C₅H₁₄NSi* + H*, by C–H scission.", "r²SCAN+rVV10": 0.96, "rev-vdW-DF2": 0.87, "optB88-vdW": 0.94}, {"member": "SiMe₃(OMe) [methoxytrimethylsilane]", "note": "SiMe₃(OMe) → C₄H₁₁OSi* + H*, by C–H scission.", "r²SCAN+rVV10": 1.22, "rev-vdW-DF2": 1.31, "optB88-vdW": 1.41}, {"member": "SiMe₃Cl [chlorotrimethylsilane]", "note": "SiMe₃Cl → SiMe₃* + Cl*.", "r²SCAN+rVV10": 0.96, "rev-vdW-DF2": 1.01, "optB88-vdW": 1.07}, {"member": "SiPh(OMe)₃ [trimethoxy(phenyl)silane]", "note": "SiPh(OMe)₃ → C₉H₁₃O₃Si* + H*, by C–H scission. Another reaction is quicker, but mostly turns back (SiPh(OMe)₃ → SiPh(OMe)₂* + OMe*). Its cell is the wider one.", "r²SCAN+rVV10": 1.57, "rev-vdW-DF2": 1.4, "optB88-vdW": 1.33}, {"member": "acetone", "note": "acetone → C₃H₅O* + H*, by C–H scission.", "r²SCAN+rVV10": 0.9, "rev-vdW-DF2": 1.0, "optB88-vdW": 1.07}, {"member": "aniline", "note": "aniline → NHPh* + H*, by N–H scission.", "r²SCAN+rVV10": 1.25, "rev-vdW-DF2": 1.4, "optB88-vdW": 1.56}, {"member": "benzaldehyde", "note": "benzaldehyde → C₇H₅O* + H*, by C–H scission.", "r²SCAN+rVV10": 1.07, "rev-vdW-DF2": 0.82, "optB88-vdW": 0.73}, {"member": "benzotriazole", "note": "benzotriazole → C₆H₄N₃* + H*, by N–H scission.", "r²SCAN+rVV10": 0.79, "rev-vdW-DF2": 0.82, "optB88-vdW": 0.85}, {"member": "ethanedithiol [1,2-ethanedithiol]", "note": "ethanedithiol → C₂H₅S₂* + H*, by S–H scission.", "r²SCAN+rVV10": 0.34, "rev-vdW-DF2": 0.37, "optB88-vdW": 0.42}, {"member": "hexyne [3-hexyne]", "note": "hexyne → C₆H₉* + H*, by C–H scission.", "r²SCAN+rVV10": 1.2, "rev-vdW-DF2": 1.21, "optB88-vdW": 1.3}, {"member": "iPrOH [isopropanol]", "note": "iPrOH → OiPr* + H*, by O–H scission.", "r²SCAN+rVV10": 1.05, "rev-vdW-DF2": 1.11, "optB88-vdW": 1.15}, {"member": "imidazole", "note": "imidazole → C₃H₃N₂* + H*, by C–H scission.", "r²SCAN+rVV10": 1.08, "rev-vdW-DF2": 1.19, "optB88-vdW": 1.29}, {"member": "nPrCOOH [butanoic acid]", "note": "nPrCOOH → C₄H₇O₂* + H*, by O–H scission.", "r²SCAN+rVV10": 0.67, "rev-vdW-DF2": 0.73, "optB88-vdW": 0.75}, {"member": "phenol", "note": "phenol → OPh* + H*, by O–H scission.", "r²SCAN+rVV10": 0.75, "rev-vdW-DF2": 0.88, "optB88-vdW": 1.02}, {"member": "pyridine", "note": "pyridine → C₅H₄N* + H*, by C–H scission.", "r²SCAN+rVV10": 1.07, "rev-vdW-DF2": 1.16, "optB88-vdW": 1.27}, {"member": "pyrrole", "note": "pyrrole → NC₄H₄* + H*, by N–H scission.", "r²SCAN+rVV10": 1.14, "rev-vdW-DF2": 1.24, "optB88-vdW": 1.34}, {"member": "tBuCOOH [pivalic acid]", "note": "tBuCOOH → O₂CtBu* + H*, by O–H scission.", "r²SCAN+rVV10": 0.65, "rev-vdW-DF2": 0.72, "optB88-vdW": 0.75}, {"member": "thiophene", "note": "thiophene → C₄H₃S* + H*, by C–H scission. Another reaction is quicker, but mostly turns back (thiophene → C₄H₄S*, with its ring open).", "r²SCAN+rVV10": 1.25, "rev-vdW-DF2": 1.35, "optB88-vdW": 1.48}, {"member": "toluidine [p-toluidine]", "note": "toluidine → C₇H₈N* + H*, by C–H scission.", "r²SCAN+rVV10": 1.32, "rev-vdW-DF2": 1.42, "optB88-vdW": 1.58}, {"member": "triazole [1,2,4-triazole]", "note": "triazole → C₂H₂N₃* + H*, by N–H scission.", "r²SCAN+rVV10": 0.99, "rev-vdW-DF2": 1.03, "optB88-vdW": 1.08}], "agreement": {"margin": 0.03, "all methods": {"on_each_member's_sign": {"agree": 66, "disagree": 0}, "on_each_pair's_order": {"agree": 1845, "disagree": 112, "too_close_to_tell": 188}}, "rev-vdW-DF2 against r²SCAN+rVV10": {"on_each_member's_sign": {"agree": 66, "disagree": 0}, "on_each_pair's_order": {"agree": 1894, "disagree": 70, "too_close_to_tell": 181}, "mean_difference": 0.0379, "mean_absolute_difference_as_percent_of_the_mean_size": 9.2, "mean_absolute_difference_in_changes_between_members_as_percent_of_their_mean_size": 21.7}, "optB88-vdW against r²SCAN+rVV10": {"on_each_member's_sign": {"agree": 66, "disagree": 0}, "on_each_pair's_order": {"agree": 1859, "disagree": 111, "too_close_to_tell": 175}, "mean_difference": 0.105, "mean_absolute_difference_as_percent_of_the_mean_size": 15.6, "mean_absolute_difference_in_changes_between_members_as_percent_of_their_mean_size": 31.6}}}, {"quantity": "the fastest reaction's effective free-energy barrier G at 250 °C and 10 Pa, in eV, such that its rate for a site is (kT/h) exp(−G/kT)", "methods_and_checks": ["Plane-wave PAW DFT on slabs in the DFT code. Learned potentials proposed the structures, r²SCAN+rVV10 converged them, and any other method is a single point on those. Energies have no zero-point terms. The fastest of the searched reactions is taken for each member, by transition-state theory at 250 °C and 10 Pa, so its sort can change along the series. No rate can exceed the gas's collisions with a site. A star marks what is bound to the surface, and an amorphous face is one small patch, whose sites may not be typical. A product can fall back until its by-product leaves, or until a further step uses it up, which is assumed to take a second. An H atom that splits off an arriving molecule on a metal is assumed not to return. This method's transition states missed our check against measurements: r²SCAN+rVV10 put 18 of 19, mostly of small molecules on silicon and metals, lower against the gas than experiments do, and was off by 0.38 eV on average (76% of their mean size, or 3.7 decades in a rate at 250 °C), and rev-vdW-DF2 by 0.30 eV (59%). A second check judged r²SCAN+rVV10's mean errors by pass marks that we fixed beforehand. Its measurements are mostly of small molecules, and its desorptions mostly of weakly bound ones, near 200 K. The 55 free-energy barriers to desorption from metals were 22% off, mostly too high, which passes, but is no better than guessing one value for all (rev-vdW-DF2 was 30% off, mostly too low, and misses). Without Au and Ag r²SCAN+rVV10's error is 32%, which would miss. The 31 on bare oxides and graphite were 18% off, which passes (rev-vdW-DF2 was 29% off, and misses). The 20 prefactors of desorption were 1.5 decades off, mostly too high, which only just passes, but is no better than guessing one value for all. The 16 free-energy barriers to a first reaction on metals were 26% off, mostly too low, which misses (rev-vdW-DF2 was 26% off, mostly too low, and misses). The 14 free-energy barriers to a layer's decomposition on metals were 51% off, mostly too high, which misses, and is no better than guessing one value for all (rev-vdW-DF2 was 50% off, and misses). The worst was four times too high, in a perfect layer that left its fragments no free site, and 3 more layers gave no value. The 10 chances that a precursor reacts at a collision were 4.2 decades off, too high in 8, which misses, and is no better than guessing one value for all (rev-vdW-DF2 was 4.0 decades off, too high in 8, and misses). About half of those references are our estimates from the dose that saturates a face, whereas the calculation is for its best site. The 12 chances that H₂ or CH₄ reacts at a collision with a metal were 1.6 decades off, too high in 12, which passes (rev-vdW-DF2 was 1.0 decades off, too high in 10, and passes). The 43 full layers' densities were 27% off, which misses. On metals the outcome was right for 42 of 43 molecules that react on heating, and 18 of 27 that leave whole, which misses. Another 5 of its slowest cases hadn't ended. No rate was checked for a precursor of Mo, Ru or Hf, on a native oxide, or for any precursor on a layer. These are calculated steps on ideal slabs, and no forecast of whether or where a film grows, even where the methods agree. A rule that we built on such steps called 22 of 50 published cases of selective deposition rightly (44%), where always saying “no selectivity” gets 25."], "members": [{"member": "APTES [(3-aminopropyl)triethoxysilane]", "note": "APTES → C₉H₂₂NO₃Si* + H*, by C–H scission. Another proposed path, which might be lower, came to nothing in DFT. Another reaction is quicker, but mostly turns back (APTES → Si(OEt)₂(C₃H₈N)* + OEt*). No value is given, since a reaction is crossed far faster than any lasts, so that the rate would rest on what happens next. Its cell is the wider one."}, {"member": "AcOH [acetic acid]", "note": "AcOH → OAc* + H*, by O–H scission. In r²SCAN+rVV10 that rate is 10^2.2 s⁻¹. By r²SCAN+rVV10 at 250 °C its H could return within a second, so its rate holds only if that H is carried off.", "r²SCAN+rVV10": 1.12, "rev-vdW-DF2": 1.35, "optB88-vdW": 1.31}, {"member": "BuCCH [1-hexyne]", "note": "BuCCH → C₆H₉* + H*, by C–H scission. In r²SCAN+rVV10 that rate is 10^-0.0 s⁻¹. By r²SCAN+rVV10 at 250 °C its H could return within a second, so its rate holds only if that H is carried off. Even unreacted, the molecule stays bound for over a second.", "r²SCAN+rVV10": 1.36, "rev-vdW-DF2": 1.36, "optB88-vdW": 1.43}, {"member": "BuCHCH₂ [1-hexene]", "note": "BuCHCH₂ → C₆H₁₁* + H*, by C–H scission. In r²SCAN+rVV10 that rate is 10^1.0 s⁻¹. By r²SCAN+rVV10 at 250 °C its H could return within a second, so its rate holds only if that H is carried off.", "r²SCAN+rVV10": 1.25, "rev-vdW-DF2": 1.62, "optB88-vdW": 1.63}, {"member": "BuCN [pentanenitrile]", "note": "BuCN → C₅H₈N* + H*, by C–H scission. In r²SCAN+rVV10 that rate is 10^-1.1 s⁻¹. By r²SCAN+rVV10 at 250 °C its H could return within a second, so its rate holds only if that H is carried off.", "r²SCAN+rVV10": 1.47, "rev-vdW-DF2": 1.74, "optB88-vdW": 1.7}, {"member": "BuNH₂ [butylamine]", "note": "BuNH₂ → C₄H₁₀N* + H*, by C–H scission. In r²SCAN+rVV10 that rate is 10^0.4 s⁻¹. By r²SCAN+rVV10 at 250 °C its H could return within a second, so its rate holds only if that H is carried off.", "r²SCAN+rVV10": 1.31, "rev-vdW-DF2": 1.47, "optB88-vdW": 1.43}, {"member": "BuPO₃H₂ [butylphosphonic acid]", "note": "BuPO₃H₂ → O₂P(OH)Bu* + H*, by O–H scission. In r²SCAN+rVV10 that rate is 10^4.3 s⁻¹. By r²SCAN+rVV10 at 250 °C its H could return within a second, so its rate holds only if that H is carried off. Its cell is the wider one.", "r²SCAN+rVV10": 0.91, "rev-vdW-DF2": 1.04, "optB88-vdW": 0.95}, {"member": "BuSH [butanethiol]", "note": "BuSH → SBu* + H*, by S–H scission. In r²SCAN+rVV10 that rate is 10^4.4 s⁻¹.", "r²SCAN+rVV10": 0.9, "rev-vdW-DF2": 0.92, "optB88-vdW": 0.92}, {"member": "CF₃COOH [trifluoroacetic acid]", "note": "CF₃COOH → O₂CCF₃* + H*. In r²SCAN+rVV10 that rate is 10^2.2 s⁻¹. By r²SCAN+rVV10 at 250 °C its H could return within a second, so its rate holds only if that H is carried off.", "r²SCAN+rVV10": 1.12, "rev-vdW-DF2": 1.34, "optB88-vdW": 1.29}, {"member": "CF₃C₂H₄SH [3,3,3-trifluoropropanethiol]", "note": "CF₃C₂H₄SH → C₃H₄F₃S* + H*, by S–H scission. In r²SCAN+rVV10 that rate is 10^4.3 s⁻¹. By r²SCAN+rVV10 at 250 °C its H could return within a second, so its rate holds only if that H is carried off.", "r²SCAN+rVV10": 0.91, "rev-vdW-DF2": 1.06, "optB88-vdW": 1.05}, {"member": "C₆H₆ [benzene]", "note": "C₆H₆ → C₆H₅* + H*, by C–H scission. In r²SCAN+rVV10 that rate is 10^-4.6 s⁻¹. By r²SCAN+rVV10 at 250 °C its H could return within a second, so its rate holds only if that H is carried off.", "r²SCAN+rVV10": 1.83, "rev-vdW-DF2": 2.17, "optB88-vdW": 2.23}, {"member": "EtI [iodoethane]", "note": "EtI → I* + C₂H₅*. In r²SCAN+rVV10 that rate is 10^4.2 s⁻¹.", "r²SCAN+rVV10": 0.91, "rev-vdW-DF2": 1.35, "optB88-vdW": 1.37}, {"member": "EtOH [ethanol]", "note": "EtOH → OEt* + H*, by O–H scission. In r²SCAN+rVV10 that rate is 10^-2.3 s⁻¹. By r²SCAN+rVV10 at 250 °C its H could return within a second, so its rate holds only if that H is carried off.", "r²SCAN+rVV10": 1.59, "rev-vdW-DF2": 1.81, "optB88-vdW": 1.8}, {"member": "EtSH [ethanethiol]", "note": "EtSH → SEt* + H*, by S–H scission. In r²SCAN+rVV10 that rate is 10^4.5 s⁻¹. By r²SCAN+rVV10 at 250 °C its H could return within a second, so its rate holds only if that H is carried off.", "r²SCAN+rVV10": 0.89, "rev-vdW-DF2": 0.95, "optB88-vdW": 0.98}, {"member": "Et₂S [diethyl sulfide]", "note": "Et₂S → C₄H₉S* + H*, by C–H scission. In r²SCAN+rVV10 that rate is 10^0.2 s⁻¹. By r²SCAN+rVV10 at 250 °C its H could return within a second, so its rate holds only if that H is carried off.", "r²SCAN+rVV10": 1.33, "rev-vdW-DF2": 1.69, "optB88-vdW": 1.77}, {"member": "Et₂S₂ [diethyl disulfide]", "note": "Et₂S₂ → C₂H₅S* + C₂H₅S*. In r²SCAN+rVV10 that rate is 10^4.3 s⁻¹. The bound molecule comes within 2.9 Å of its periodic image, so its energy includes that contact.", "r²SCAN+rVV10": 0.91, "rev-vdW-DF2": 0.91, "optB88-vdW": 0.91}, {"member": "FC₆H₄NH₂ [4-fluoroaniline]", "note": "FC₆H₄NH₂ → C₆H₅FN* + H*, by N–H scission. In r²SCAN+rVV10 that rate is 10^-1.5 s⁻¹. By r²SCAN+rVV10 at 250 °C its H could return within a second, so its rate holds only if that H is carried off.", "r²SCAN+rVV10": 1.51, "rev-vdW-DF2": 1.94, "optB88-vdW": 1.94}, {"member": "HBpin [pinacolborane]", "note": "HBpin → B(pin)* + H*. In r²SCAN+rVV10 that rate is 10^4.1 s⁻¹. By r²SCAN+rVV10 at 250 °C its H could return within a second, so its rate holds only if that H is carried off.", "r²SCAN+rVV10": 0.92, "rev-vdW-DF2": 1.29, "optB88-vdW": 1.28}, {"member": "HCOOH [formic acid]", "note": "HCOOH → O₂CH* + H*, by O–H scission. In r²SCAN+rVV10 that rate is 10^2.4 s⁻¹. By r²SCAN+rVV10 at 250 °C its H could return within a second, so its rate holds only if that H is carried off.", "r²SCAN+rVV10": 1.11, "rev-vdW-DF2": 1.33, "optB88-vdW": 1.31}, {"member": "Hacac [acetylacetone (enol)]", "note": "Hacac → acac* + H*, by O–H scission. In r²SCAN+rVV10 that rate is 10^-0.4 s⁻¹. By r²SCAN+rVV10 at 250 °C its H could return within a second, so its rate holds only if that H is carried off.", "r²SCAN+rVV10": 1.39, "rev-vdW-DF2": 1.74, "optB88-vdW": 1.62}, {"member": "HexSH [hexanethiol]", "note": "HexSH → C₆H₁₃S* + H*, by S–H scission. In r²SCAN+rVV10 that rate is 10^4.3 s⁻¹. The bound molecule comes within 2.5 Å of its periodic image, so its energy includes that contact.", "r²SCAN+rVV10": 0.9, "rev-vdW-DF2": 0.91, "optB88-vdW": 0.9}, {"member": "Hhfac [hexafluoroacetylacetone (enol)]", "note": "Hhfac → hfac* + H*, by O–H scission. In r²SCAN+rVV10 that rate is 10^0.8 s⁻¹. By r²SCAN+rVV10 at 250 °C its H could return within a second, so its rate holds only if that H is carried off.", "r²SCAN+rVV10": 1.27, "rev-vdW-DF2": 1.66, "optB88-vdW": 1.47}, {"member": "Hthd [2,2,6,6-tetramethyl-3,5-heptanedione (enol)]", "note": "Hthd → thd* + H*, by O–H scission. In r²SCAN+rVV10 that rate is 10^1.0 s⁻¹. By r²SCAN+rVV10 at 250 °C its H could return within a second, so its rate holds only if that H is carried off. Its cell is the wider one.", "r²SCAN+rVV10": 1.25, "rev-vdW-DF2": 1.68, "optB88-vdW": 1.47}, {"member": "IMe [1,3-dimethylimidazol-2-ylidene]", "note": "IMe → C₅H₇N₂* + H*, by C–H scission. In r²SCAN+rVV10 that rate is 10^3.3 s⁻¹. By r²SCAN+rVV10 at 250 °C its H could return within a second, so its rate holds only if that H is carried off.", "r²SCAN+rVV10": 1.01, "rev-vdW-DF2": 1.1, "optB88-vdW": 1.19}, {"member": "IiPr [1,3-diisopropylimidazol-2-ylidene]", "note": "IiPr → C₉H₁₅N₂* + H*, by C–H scission. In r²SCAN+rVV10 that rate is 10^0.9 s⁻¹. By r²SCAN+rVV10 at 250 °C its H could return within a second, so its rate holds only if that H is carried off. Even unreacted, the molecule stays bound for over a second. Its cell is the wider one.", "r²SCAN+rVV10": 1.26, "rev-vdW-DF2": 1.35, "optB88-vdW": 1.46}, {"member": "MeSH [methanethiol]", "note": "MeSH → SMe* + H*, by S–H scission. In r²SCAN+rVV10 that rate is 10^4.5 s⁻¹. By r²SCAN+rVV10 at 250 °C its H could return within a second, so its rate holds only if that H is carried off.", "r²SCAN+rVV10": 0.89, "rev-vdW-DF2": 0.97, "optB88-vdW": 1.02}, {"member": "MeSO₃H [methanesulfonic acid]", "note": "MeSO₃H → O₃SMe* + H*, by O–H scission. In r²SCAN+rVV10 that rate is 10^4.2 s⁻¹. By r²SCAN+rVV10 at 250 °C its H could return within a second, so its rate holds only if that H is carried off.", "r²SCAN+rVV10": 0.91, "rev-vdW-DF2": 1.17, "optB88-vdW": 1.12}, {"member": "NMe₃ [trimethylamine]", "note": "NMe₃ → C₃H₈N* + H*, by C–H scission. In r²SCAN+rVV10 that rate is 10^0.4 s⁻¹. By r²SCAN+rVV10 at 250 °C its H could return within a second, so its rate holds only if that H is carried off.", "r²SCAN+rVV10": 1.31, "rev-vdW-DF2": 1.47, "optB88-vdW": 1.45}, {"member": "OctPO₃H₂ [octylphosphonic acid]", "note": "OctPO₃H₂ → C₈H₁₈O₃P* + H*, by O–H scission. In r²SCAN+rVV10 that rate is 10^4.2 s⁻¹. Its cell is the wider one. The bound molecule comes within 2.1 Å of its periodic image, so its energy includes that contact.", "r²SCAN+rVV10": 0.92, "rev-vdW-DF2": 0.92, "optB88-vdW": 0.92}, {"member": "OctSH [1-octanethiol]", "note": "OctSH → C₈H₁₇S* + H*, by S–H scission. In r²SCAN+rVV10 that rate is 10^4.3 s⁻¹. Its cell is the wider one.", "r²SCAN+rVV10": 0.91, "rev-vdW-DF2": 0.91, "optB88-vdW": 0.91}, {"member": "PhCOOH [benzoic acid]", "note": "PhCOOH → C₇H₅O₂* + H*, by O–H scission. In r²SCAN+rVV10 that rate is 10^3.5 s⁻¹. By r²SCAN+rVV10 at 250 °C its H could return within a second, so its rate holds only if that H is carried off.", "r²SCAN+rVV10": 0.99, "rev-vdW-DF2": 1.38, "optB88-vdW": 1.27}, {"member": "PhNMe₂ [N,N-dimethylaniline]", "note": "PhNMe₂ → C₈H₁₀N* + H*, by C–H scission. In r²SCAN+rVV10 that rate is 10^1.5 s⁻¹. By r²SCAN+rVV10 at 250 °C its H could return within a second, so its rate holds only if that H is carried off.", "r²SCAN+rVV10": 1.19, "rev-vdW-DF2": 1.5, "optB88-vdW": 1.41}, {"member": "PhPO₃H₂ [phenylphosphonic acid]", "note": "PhPO₃H₂ → C₆H₆O₃P* + H*, by O–H scission. In r²SCAN+rVV10 that rate is 10^4.3 s⁻¹.", "r²SCAN+rVV10": 0.91, "rev-vdW-DF2": 0.92, "optB88-vdW": 0.91}, {"member": "PhSH [benzenethiol]", "note": "PhSH → SPh* + H*, by S–H scission. In r²SCAN+rVV10 that rate is 10^4.3 s⁻¹.", "r²SCAN+rVV10": 0.9, "rev-vdW-DF2": 0.94, "optB88-vdW": 0.96}, {"member": "Si(nBu)(OH)₃ [butyltrihydroxysilane]", "note": "Si(nBu)(OH)₃ → C₄H₁₁O₃Si* + H*, by O–H scission. In r²SCAN+rVV10 that rate is 10^1.7 s⁻¹. By r²SCAN+rVV10 at 250 °C its H could return within a second, so its rate holds only if that H is carried off. The bound molecule comes within 2.8 Å of its periodic image, so its energy includes that contact.", "r²SCAN+rVV10": 1.18, "rev-vdW-DF2": 1.55, "optB88-vdW": 1.42}, {"member": "Si(nPr)(OMe)₃ [trimethoxy(propyl)silane]", "note": "Si(nPr)(OMe)₃ → C₆H₁₅O₃Si* + H*, by C–H scission. In r²SCAN+rVV10 that rate is 10^-2.2 s⁻¹. By r²SCAN+rVV10 at 250 °C its H could return within a second, so its rate holds only if that H is carried off. Its cell is the wider one.", "r²SCAN+rVV10": 1.58, "rev-vdW-DF2": 2.06, "optB88-vdW": 1.98}, {"member": "Si(nPr)Cl₃ [trichloro(propyl)silane]", "note": "Si(nPr)Cl₃ → Si(nPr)Cl₂* + Cl*. In r²SCAN+rVV10 that rate is 10^-2.2 s⁻¹.", "r²SCAN+rVV10": 1.58, "rev-vdW-DF2": 1.8, "optB88-vdW": 1.7}, {"member": "SiH₃(nBu) [butylsilane]", "note": "SiH₃(nBu) → SiH₂(nBu)* + H*. A path with no barrier was found. In r²SCAN+rVV10 that rate is 10^4.4 s⁻¹. By r²SCAN+rVV10 at 250 °C its H could return within a second, so its rate holds only if that H is carried off.", "r²SCAN+rVV10": 0.9, "rev-vdW-DF2": 0.9, "optB88-vdW": 0.9}, {"member": "SiMe(NMe₂)₃ [tris(dimethylamino)(methyl)silane]", "note": "SiMe(NMe₂)₃ → C₇H₂₀N₃Si* + H*, by C–H scission. In r²SCAN+rVV10 that rate is 10^-0.1 s⁻¹. By r²SCAN+rVV10 at 250 °C its H could return within a second, so its rate holds only if that H is carried off.", "r²SCAN+rVV10": 1.37, "rev-vdW-DF2": 1.6, "optB88-vdW": 1.47}, {"member": "SiMe₂(C₂H₄CF₃)(NMe₂) [(dimethylamino)dimethyl(3,3,3-trifluoropropyl)silane]", "note": "SiMe₂(C₂H₄CF₃)(NMe₂) → C₇H₁₅F₃NSi* + H*, by C–H scission. In r²SCAN+rVV10 that rate is 10^0.0 s⁻¹. By r²SCAN+rVV10 at 250 °C its H could return within a second, so its rate holds only if that H is carried off. The bound molecule comes within 2.6 Å of its periodic image, so its energy includes that contact.", "r²SCAN+rVV10": 1.35, "rev-vdW-DF2": 1.58, "optB88-vdW": 1.42}, {"member": "SiMe₂(NMe₂)₂ [bis(dimethylamino)dimethylsilane]", "note": "SiMe₂(NMe₂)₂ → C₆H₁₇N₂Si* + H*, by C–H scission. In r²SCAN+rVV10 that rate is 10^0.5 s⁻¹. By r²SCAN+rVV10 at 250 °C its H could return within a second, so its rate holds only if that H is carried off.", "r²SCAN+rVV10": 1.3, "rev-vdW-DF2": 1.52, "optB88-vdW": 1.41}, {"member": "SiMe₂(nBu)(NMe₂) [butyl(dimethylamino)dimethylsilane]", "note": "SiMe₂(nBu)(NMe₂) → C₈H₂₀NSi* + H*, by C–H scission. Another proposed path, which might be lower, came to nothing in DFT. In r²SCAN+rVV10 that rate is 10^-0.9 s⁻¹. By r²SCAN+rVV10 at 250 °C its H could return within a second, so its rate holds only if that H is carried off. Its cell is the wider one.", "r²SCAN+rVV10": 1.44, "rev-vdW-DF2": 1.91, "optB88-vdW": 1.83}, {"member": "SiMe₂(nOct)(NMe₂) [(dimethylamino)dimethyl(octyl)silane]", "note": "SiMe₂(nOct)(NMe₂) → C₁₂H₂₈NSi* + H*, by C–H scission. In r²SCAN+rVV10 that rate is 10^2.1 s⁻¹. By r²SCAN+rVV10 at 250 °C its H could return within a second, so its rate holds only if that H is carried off. Its cell is the wider one. The bound molecule comes within 2.6 Å of its periodic image, so its energy includes that contact.", "r²SCAN+rVV10": 1.14, "rev-vdW-DF2": 1.58, "optB88-vdW": 1.4}, {"member": "SiMe₂(tBu)(NMe₂) [(tert-butyl)(dimethylamino)dimethylsilane]", "note": "SiMe₂(tBu)(NMe₂) → C₈H₂₀NSi* + H*, by C–H scission. In r²SCAN+rVV10 that rate is 10^-1.1 s⁻¹. By r²SCAN+rVV10 at 250 °C its H could return within a second, so its rate holds only if that H is carried off.", "r²SCAN+rVV10": 1.47, "rev-vdW-DF2": 1.69, "optB88-vdW": 1.57}, {"member": "SiMe₂Cl₂ [dichlorodimethylsilane]", "note": "SiMe₂Cl₂ → SiC₂H₆Cl* + Cl*. In r²SCAN+rVV10 that rate is 10^-3.4 s⁻¹.", "r²SCAN+rVV10": 1.7, "rev-vdW-DF2": 1.96, "optB88-vdW": 1.94}, {"member": "SiMe₃(NEt₂) [(diethylamino)trimethylsilane]", "note": "SiMe₃(NEt₂) → C₇H₁₈NSi* + H*, by C–H scission. In r²SCAN+rVV10 that rate is 10^2.3 s⁻¹. By r²SCAN+rVV10 at 250 °C its H could return within a second, so its rate holds only if that H is carried off.", "r²SCAN+rVV10": 1.11, "rev-vdW-DF2": 1.34, "optB88-vdW": 1.22}, {"member": "SiMe₃(NHSiMe₃) [hexamethyldisilazane]", "note": "SiMe₃(NHSiMe₃) → C₆H₁₈NSi₂* + H*, by C–H scission. In r²SCAN+rVV10 that rate is 10^-4.0 s⁻¹. By r²SCAN+rVV10 at 250 °C its H could return within a second, so its rate holds only if that H is carried off. The bound molecule comes within 2.8 Å of its periodic image, so its energy includes that contact.", "r²SCAN+rVV10": 1.77, "rev-vdW-DF2": 2.06, "optB88-vdW": 1.94}, {"member": "SiMe₃(NMe₂) [(dimethylamino)trimethylsilane]", "note": "SiMe₃(NMe₂) → C₅H₁₄NSi* + H*, by C–H scission. In r²SCAN+rVV10 that rate is 10^-0.3 s⁻¹. By r²SCAN+rVV10 at 250 °C its H could return within a second, so its rate holds only if that H is carried off.", "r²SCAN+rVV10": 1.38, "rev-vdW-DF2": 1.56, "optB88-vdW": 1.48}, {"member": "SiMe₃(OMe) [methoxytrimethylsilane]", "note": "SiMe₃(OMe) → C₄H₁₁OSi* + H*, by C–H scission. In r²SCAN+rVV10 that rate is 10^-5.0 s⁻¹. By r²SCAN+rVV10 at 250 °C its H could return within a second, so its rate holds only if that H is carried off.", "r²SCAN+rVV10": 1.88, "rev-vdW-DF2": 2.2, "optB88-vdW": 2.16}, {"member": "SiMe₃Cl [chlorotrimethylsilane]", "note": "SiMe₃Cl → SiMe₃* + Cl*. In r²SCAN+rVV10 that rate is 10^-3.7 s⁻¹.", "r²SCAN+rVV10": 1.74, "rev-vdW-DF2": 2.09, "optB88-vdW": 2.05}, {"member": "SiPh(OMe)₃ [trimethoxy(phenyl)silane]", "note": "SiPh(OMe)₃ → C₉H₁₃O₃Si* + H*, by C–H scission. Another reaction is quicker, but mostly turns back (SiPh(OMe)₃ → SiPh(OMe)₂* + OMe*). No value is given, since a reaction is crossed far faster than any lasts, so that the rate would rest on what happens next. Its cell is the wider one."}, {"member": "acetone", "note": "acetone → C₃H₅O* + H*, by C–H scission. In r²SCAN+rVV10 that rate is 10^-1.7 s⁻¹. By r²SCAN+rVV10 at 250 °C its H could return within a second, so its rate holds only if that H is carried off.", "r²SCAN+rVV10": 1.53, "rev-vdW-DF2": 1.83, "optB88-vdW": 1.81}, {"member": "aniline", "note": "aniline → NHPh* + H*, by N–H scission. In r²SCAN+rVV10 that rate is 10^0.4 s⁻¹. By r²SCAN+rVV10 at 250 °C its H could return within a second, so its rate holds only if that H is carried off.", "r²SCAN+rVV10": 1.31, "rev-vdW-DF2": 1.78, "optB88-vdW": 1.84}, {"member": "benzaldehyde", "note": "benzaldehyde → C₇H₅O* + H*, by C–H scission. In r²SCAN+rVV10 that rate is 10^1.3 s⁻¹. By r²SCAN+rVV10 at 250 °C its H could return within a second, so its rate holds only if that H is carried off.", "r²SCAN+rVV10": 1.22, "rev-vdW-DF2": 1.59, "optB88-vdW": 1.58}, {"member": "benzotriazole", "note": "benzotriazole → C₆H₄N₃* + H*, by N–H scission. In r²SCAN+rVV10 that rate is 10^3.9 s⁻¹. By r²SCAN+rVV10 at 250 °C its H could return within a second, so its rate holds only if that H is carried off.", "r²SCAN+rVV10": 0.95, "rev-vdW-DF2": 1.29, "optB88-vdW": 1.23}, {"member": "ethanedithiol [1,2-ethanedithiol]", "note": "ethanedithiol → C₂H₅S₂* + H*, by S–H scission. In r²SCAN+rVV10 that rate is 10^4.4 s⁻¹.", "r²SCAN+rVV10": 0.9, "rev-vdW-DF2": 0.9, "optB88-vdW": 0.9}, {"member": "hexyne [3-hexyne]", "note": "hexyne → C₆H₉* + H*, by C–H scission. In r²SCAN+rVV10 that rate is 10^3.5 s⁻¹. By r²SCAN+rVV10 at 250 °C its H could return within a second, so its rate holds only if that H is carried off.", "r²SCAN+rVV10": 0.99, "rev-vdW-DF2": 1.11, "optB88-vdW": 1.25}, {"member": "iPrOH [isopropanol]", "note": "iPrOH → OiPr* + H*, by O–H scission. In r²SCAN+rVV10 that rate is 10^-1.4 s⁻¹. By r²SCAN+rVV10 at 250 °C its H could return within a second, so its rate holds only if that H is carried off.", "r²SCAN+rVV10": 1.49, "rev-vdW-DF2": 1.74, "optB88-vdW": 1.7}, {"member": "imidazole", "note": "imidazole → C₃H₃N₂* + H*, by C–H scission. In r²SCAN+rVV10 that rate is 10^0.5 s⁻¹. By r²SCAN+rVV10 at 250 °C its H could return within a second, so its rate holds only if that H is carried off.", "r²SCAN+rVV10": 1.3, "rev-vdW-DF2": 1.61, "optB88-vdW": 1.67}, {"member": "nPrCOOH [butanoic acid]", "note": "nPrCOOH → C₄H₇O₂* + H*, by O–H scission. In r²SCAN+rVV10 that rate is 10^2.9 s⁻¹. By r²SCAN+rVV10 at 250 °C its H could return within a second, so its rate holds only if that H is carried off.", "r²SCAN+rVV10": 1.06, "rev-vdW-DF2": 1.35, "optB88-vdW": 1.27}, {"member": "phenol", "note": "phenol → OPh* + H*, by O–H scission. In r²SCAN+rVV10 that rate is 10^3.3 s⁻¹. By r²SCAN+rVV10 at 250 °C its H could return within a second, so its rate holds only if that H is carried off.", "r²SCAN+rVV10": 1.01, "rev-vdW-DF2": 1.45, "optB88-vdW": 1.49}, {"member": "pyridine", "note": "pyridine → C₅H₄N* + H*, by C–H scission. In r²SCAN+rVV10 that rate is 10^0.2 s⁻¹. By r²SCAN+rVV10 at 250 °C its H could return within a second, so its rate holds only if that H is carried off.", "r²SCAN+rVV10": 1.33, "rev-vdW-DF2": 1.62, "optB88-vdW": 1.67}, {"member": "pyrrole", "note": "pyrrole → NC₄H₄* + H*, by N–H scission. In r²SCAN+rVV10 that rate is 10^-0.1 s⁻¹. By r²SCAN+rVV10 at 250 °C its H could return within a second, so its rate holds only if that H is carried off.", "r²SCAN+rVV10": 1.36, "rev-vdW-DF2": 1.71, "optB88-vdW": 1.75}, {"member": "tBuCOOH [pivalic acid]", "note": "tBuCOOH → O₂CtBu* + H*, by O–H scission. In r²SCAN+rVV10 that rate is 10^3.1 s⁻¹. By r²SCAN+rVV10 at 250 °C its H could return within a second, so its rate holds only if that H is carried off.", "r²SCAN+rVV10": 1.03, "rev-vdW-DF2": 1.35, "optB88-vdW": 1.27}, {"member": "thiophene", "note": "thiophene → C₄H₃S* + H*, by C–H scission. Another reaction is quicker, but mostly turns back (thiophene → C₄H₄S*, with its ring open). No value is given, since a reaction is crossed far faster than any lasts, so that the rate would rest on what happens next."}, {"member": "toluidine [p-toluidine]", "note": "toluidine → C₇H₈N* + H*, by C–H scission. In r²SCAN+rVV10 that rate is 10^0.3 s⁻¹. By r²SCAN+rVV10 at 250 °C its H could return within a second, so its rate holds only if that H is carried off.", "r²SCAN+rVV10": 1.32, "rev-vdW-DF2": 1.77, "optB88-vdW": 1.8}, {"member": "triazole [1,2,4-triazole]", "note": "triazole → C₂H₂N₃* + H*, by N–H scission. In r²SCAN+rVV10 that rate is 10^1.5 s⁻¹. By r²SCAN+rVV10 at 250 °C its H could return within a second, so its rate holds only if that H is carried off.", "r²SCAN+rVV10": 1.19, "rev-vdW-DF2": 1.44, "optB88-vdW": 1.44}], "agreement": {"margin": 0.05, "all methods": {"on_each_member's_sign": {"agree": 64, "disagree": 0}, "on_each_pair's_order": {"agree": 1501, "disagree": 101, "too_close_to_tell": 414}}, "rev-vdW-DF2 against r²SCAN+rVV10": {"on_each_member's_sign": {"agree": 64, "disagree": 0}, "on_each_pair's_order": {"agree": 1567, "disagree": 58, "too_close_to_tell": 391}, "mean_difference": 0.245, "mean_absolute_difference_as_percent_of_the_mean_size": 20.0, "mean_absolute_difference_in_changes_between_members_as_percent_of_their_mean_size": 54.1}, "optB88-vdW against r²SCAN+rVV10": {"on_each_member's_sign": {"agree": 64, "disagree": 0}, "on_each_pair's_order": {"agree": 1547, "disagree": 63, "too_close_to_tell": 406}, "mean_difference": 0.214, "mean_absolute_difference_as_percent_of_the_mean_size": 17.5, "mean_absolute_difference_in_changes_between_members_as_percent_of_their_mean_size": 52.7}}}]}